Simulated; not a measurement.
{"formula": "ZrIn3", "space_group": "I4/mmm", "property": "Raman spectrum", "method": {"name": "harmonic modes at Γ, from force constants by perturbation theory in r²SCAN", "program": "Our DFT code, with our own scripts for the modes and their symmetries", "known_error": "In our tests on 8 metals, half of 23 measured Raman lines were met within 2.1%, but three were 13 to 15% off."}, "notes": ["The lines' areas aren't calculated.", "The k-points can move a metal's low modes far: in our tests a denser mesh raised one by half in one metal, and made a large imaginary one real in another."], "caution": "Some of these results are doubtful; see the notes after them.", "values": {"lines_allowed_by_symmetry": 2, "strongest_line_cm-1": null, "strongest_line_percent_of_area": null, "strongest_line_efficiency_1e-9_per_cm_per_sr": null, "total_efficiency_1e-9_per_cm_per_sr": null, "lines": [{"frequency_cm-1": 92, "symmetry": "B1g", "kinetic_energy_and_motion": "In 100%"}, {"frequency_cm-1": 144, "symmetry": "Eg", "kinetic_energy_and_motion": "In 100%"}], "optical_modes_by_where_symmetry_allows_them": {"Raman": "B1g + Eg", "infrared": "2A2u + 2Eu"}}, "structure": {"cell": {"a": 4.255, "c": 9.888}, "sites": [["Zr", "2a", 0, 0, 0], ["In", "2b", 0, 0, 0.5], ["In", "4d", 0, 0.5, 0.25]], "relaxed_in": "r²SCAN", "starting_structure": "a calculated one from the Materials Project"}, "ground_state": {"method": "r²SCAN", "program": "our DFT code", "energy_above_hull_meV_per_atom": 0, "magnetic_order": "none"}, "notes_on_the_results": {"notes": ["In r²SCAN the crystal has no gap, so any laser would be in resonance.", "A separate calculation of its harmonic spectrum, by frozen waves, found no imaginary mode at its own wavevectors.", "The remaining notes are on the crystal's structure and ground state.", "Only estimates put some other structures of this formula higher, so one may still be lower. They rest partly on a stored DFT result in ABINIT's r²SCAN, shifted by a fit to the scale of our DFT code's r²SCAN, and partly on a structure that a learned potential relaxed, and DFT didn't."]}, "run_times": {"this_property": ["Our DFT code, r²SCAN DFPT Γ-point phonons with their ground state (4 atoms, 2,304 k-points): 3.1 min on 16 vCPUs (AMD EPYC)."]}}